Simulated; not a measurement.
{"formula": "KGaBr3", "space_group": "P2_1/m", "property": "relaxed structure and formation energy", "method": {"name": "r²SCAN+rVV10", "program": "dft"}, "notes": ["The hull is built from a list of measured and predicted phases of these elements, in the same method. Most of those were relaxed by a learned potential and then loosely by DFT, which in a few left the potential's cell as it was.", "A label such as K1 counts that element's sites, in the structure's order.", "The formation energy is relative to bcc K, α-Ga and solid Br₂.", "The gap of a halide in r²SCAN+rVV10 is typically 25 to 35% too narrow, by our tests."], "caution": "Some of these results are doubtful; see the notes after them.", "values": {"formation_energy_eV_per_atom": -1.33, "energy_above_hull_meV_per_atom": 31, "cohesive_energy_eV_per_atom": 3.01, "band_gap_eV": 3.63, "gap_is_direct": true, "least_direct_gap_eV": 3.63, "density_g_per_cm3": 3.18, "volume_Å3_per_atom": 36.39, "magnetic_order": "none", "dimensions_of_bonding": 3, "is_polar": false, "nearest_neighbours_Å": {"Ga–Br": 2.4, "K–Br": 3.17}, "neighbours": {"K1": "6 Br (4 at 3.25 and 2 at 3.30 Å)", "K2": "6 Br (2 at 3.17 and 4 at 3.27 Å) [KBr₆ octahedron, angles 81 to 99°]", "Ga1 and Ga2": "3 Br at 2.40 Å and 1 Ga at 2.44 Å [GaBr₃, with angles of 102, 103, 104 and 105°]", "Br1, Br2, Br3 and Br4": "1 Ga at 2.40 Å and 2 K at 3.17 to 3.30 Å"}, "lowest_mixture_of_other_formulas": [{"formula": "KGaBr4", "space_group": "R3c", "share_of_atoms": 0.8, "formation_energy_eV_per_atom": -1.351, "structure_is_from": "the Materials Project"}, {"formula": "KBr", "space_group": "Fm-3m", "share_of_atoms": 0.133, "formation_energy_eV_per_atom": -1.979, "structure_is_from": "the Materials Project"}, {"formula": "Ga", "share_of_atoms": 0.067}], "energy_above_that_mixture_meV_per_atom": 15}, "structure": {"cell": {"a": 6.576, "b": 12.333, "c": 9, "beta": 94.37}, "sites": [["K", "2a", 0, 0, 0], ["K", "2d", 0.5, 0, 0.5], ["Ga", "2e", 0.0237, 0.25, 0.4832], ["Ga", "2e", 0.178, 0.25, 0.7384], ["Br", "2e", 0.6571, 0.25, 0.4666], ["Br", "2e", 0.9064, 0.25, 0.9019], ["Br", "4f", 0.0973, 0.0957, 0.3338], ["Br", "4f", 0.3804, 0.0964, 0.8204]], "relaxed_in": "r²SCAN+rVV10", "before_relaxation": {"source": "a guess, made by putting other elements into another crystal's structure, and relaxing or resizing it with learned potentials", "space_group": "P2_1/m", "cell": {"a": 7.301, "b": 11.971, "c": 9.186, "beta": 90.8}, "sites": [["K", "2a", 0, 0, 0], ["K", "2d", 0.5, 0, 0.5], ["Ga", "2e", 0.032, 0.25, 0.4617], ["Ga", "2e", 0.1312, 0.25, 0.7158], ["Br", "2e", 0.7067, 0.25, 0.4221], ["Br", "2e", 0.8781, 0.25, 0.8801], ["Br", "4f", 0.1368, 0.0898, 0.3277], ["Br", "4f", 0.3208, 0.0965, 0.7935]]}}, "notes_on_the_results": {"notes": ["DFT reaches this structure both by itself and after a learned potential has taken the relaxation's first steps. No distortion of lower symmetry was looked for, except any that an order of spins or orbitals brings, so the crystal may be unstable against one.", "The crystal's relaxation moved far from the starting structure.", "The crystal lies 31 meV per atom above another structure of this formula, one from OQMD in space group P2_1/c. That structure has a formation energy of −1.361 eV per atom and 32.6 Å³ per atom, and is listed with 20 atoms in its primitive cell. On its own mesh of k-points, that structure's gap is 3.7 eV in r²SCAN+rVV10.", "No moments survive from a start with parallel spins.", "The band gap is direct, at the zone-boundary point k = (0, 0, 0.5). Here k is in the reciprocal axes of the conventional cell."], "on_the_method": {"known_error": "On compounds with a large volume per atom in our tests, it missed measured formation enthalpies by 0.06 eV per atom and volumes by 1.7% on average. Its competing phases and elements may have used any of our builds. Put on one zero, their energies agreed within 0.13 meV per atom in nine of ten, but about one magnetic run in fifty ended in another state."}}, "run_times": {"relaxation_and_ground_state": ["The learned potential PET-MAD, first guess at the structure, which DFT may not use (20 atoms): 10 s on 4 vCPUs (AMD EPYC).", "r²SCAN+rVV10 single point, 2 runs (20 atoms, 12 k-points, spin-polarised): 14 to 17 s each on 16 vCPUs (Intel Xeon).", "r²SCAN+rVV10 relaxation, 5 runs (20 atoms): from 5 s (12 k-points, 2 steps) to 24 s (12 k-points, 10 steps) on 16 vCPUs, summing to 67 s.", "r²SCAN+rVV10 single point with band energies, 2 runs (20 atoms, 12 k-points): 11 s (bands at 22 k-points) and 29 s (bands at 65 k-points) on 16 vCPUs (Intel Xeon).", "Together these used 37 vCPU-minutes."]}}